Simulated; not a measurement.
{"formula": "CdC2O4·3H2O", "space_group": "P-1", "property": "Bader charges", "method": {"name": "r²SCAN+rVV10, with Bader's analysis of the density", "program": "our DFT code", "known_error": "In our tests on over 100 crystals, our DFT code's and VASP's mean charges of an element differed by 0.01 e in the median, and by about 0.3 e at most, in perchlorates, where our DFT code's match a calculation with all the electrons."}, "notes": ["A Bader charge is not an oxidation state: in a salt it's usually smaller, and in an alloy it also counts how the atoms share the space.", "Our own script averages the atoms' charges, and gives any maximum of the density on a bond between two like atoms of a non-metal or metalloid to those atoms.", "The remaining notes are on the crystal's structure and ground state.", "The gap in r²SCAN+rVV10 is typically 20 to 30% too narrow, by our tests."], "values": {"mean_charges_e": {"Cd": 1.44, "H": 0.63, "C": 1.76, "O": -1.25}, "mean_basin_volumes_Å3": {"Cd": 14.3, "H": 1.9, "C": 4.7, "O": 16.3}}, "structure": {"cell": {"a": 5.98, "b": 6.501, "c": 8.352, "alpha": 74.54, "beta": 73.57, "gamma": 80.73}, "sites": [["Cd", "2i", 0.0497, 0.2978, 0.2049], ["H", "2i", 0.0379, 0.8887, 0.1444], ["H", "2i", 0.2405, 0.0094, 0.5678], ["H", "2i", 0.2815, 0.9023, 0.1683], ["H", "2i", 0.388, 0.7619, 0.4148], ["H", "2i", 0.3968, 0.8386, 0.6808], ["H", "2i", 0.3986, 0.304, 0.7219], ["C", "2i", 0.0593, 0.3961, 0.5486], ["C", "2i", 0.4325, 0.584, 0.9414], ["O", "2i", 0.0875, 0.3937, 0.6928], ["O", "2i", 0.1183, 0.2424, 0.4771], ["O", "2i", 0.1581, 0.9867, 0.1135], ["O", "2i", 0.2214, 0.5566, 0.9622], ["O", "2i", 0.2867, 0.8551, 0.6087], ["O", "2i", 0.4318, 0.7232, 0.3034], ["O", "2i", 0.459, 0.2673, 0.1641]], "relaxed_in": "r²SCAN+rVV10", "starting_structure": "a calculated one from the Materials Project"}, "ground_state": {"method": "r²SCAN+rVV10", "program": "our DFT code", "energy_above_hull_meV_per_atom": 37, "magnetic_order": "none"}, "notes_on_the_results": {"notes": ["The remaining notes are on the crystal's structure and ground state.", "The crystal's relaxation began in space group P1 with 32 atoms in the primitive cell, and ended within 0.03 Å of the higher symmetry of space group P-1."]}, "run_times": {"this_property": ["Our DFT code, r²SCAN+rVV10 single point with Bader charges (32 atoms, 140 k-points): 23 s on 16 vCPUs (AMD EPYC)."]}}